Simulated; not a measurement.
{"material": "amorphous C₅₈Si₄₂ at 2.582 g/cm³", "nominal_atomic_percent": {"C": 58.0, "Si": 42.0}, "how_its_cells_were_made": "Learned potentials (NEPs) cooled 6 melts of about 100 atoms (starting temperature 3600 to 4100 K) at 7.9 to 9 K/ps, at the stated density. Of several coolings of each, the amorphous one of lowest energy was annealed by the learned potential PET-MAD. The amorphous ones were 6 from the NEP fitted to PBEsol. VASP, in r²SCAN+rVV10 without spin, then relaxed each glass's atoms at 0 K. Springs hindered gas molecules from forming while it was hot. The density is an input. So fast a quench leaves far more dangling bonds than a real film has, and the composition may really crystallise or unmix.", "cell": "Number 3 of 6. One cell's values scatter about the glass's.", "atoms_in_the_cell": {"C": 58, "Si": 42}, "structure": {"method": "A learned potential's quench, last relaxed in r²SCAN+rVV10 by our DFT code.", "cubic_cell_side_angstrom": 10.646, "positions_angstrom": {"C": [[0.25, 5.96, 1.67], [9.4, 9.72, 3.25], [0.15, 6.38, 6.0], [2.83, 4.68, 4.98], [5.99, 4.57, 4.09], [5.09, 3.1, 6.89], [7.77, 5.88, 1.48], [0.29, 2.53, 9.23], [6.85, 7.34, 9.72], [3.72, 0.46, 8.21], [6.87, 0.74, 3.91], [1.37, 8.92, 2.34], [1.45, 1.08, 3.79], [6.62, 9.75, 7.95], [9.68, 5.72, 9.47], [8.34, 7.14, 6.9], [10.64, 0.62, 1.03], [3.71, 7.7, 8.51], [0.51, 6.81, 4.72], [2.75, 9.19, 1.73], [10.48, 10.38, 0.0], [9.42, 1.56, 5.2], [1.07, 9.58, 8.47], [4.5, 0.54, 5.09], [4.07, 4.78, 1.21], [8.34, 3.12, 2.35], [9.02, 3.31, 0.89], [5.92, 7.88, 4.59], [6.7, 8.3, 0.36], [2.44, 9.25, 4.98], [5.77, 5.76, 7.32], [7.26, 10.38, 8.85], [8.44, 4.06, 7.22], [9.18, 8.57, 2.51], [4.79, 6.05, 0.64], [7.05, 1.04, 0.72], [1.04, 6.23, 7.21], [5.55, 1.38, 4.24], [10.58, 8.91, 10.54], [3.63, 5.63, 5.76], [1.99, 2.22, 6.58], [2.21, 5.53, 9.83], [1.52, 3.17, 1.35], [3.1, 8.77, 6.2], [3.13, 4.39, 8.98], [8.83, 5.07, 4.31], [0.58, 8.53, 9.34], [6.05, 8.95, 7.05], [4.11, 1.75, 10.47], [3.11, 3.92, 3.88], [5.18, 2.1, 2.79], [6.06, 7.93, 3.09], [0.81, 4.63, 7.32], [6.34, 3.95, 9.84], [3.9, 1.07, 9.37], [3.38, 8.28, 0.89], [3.48, 10.32, 2.24], [0.42, 3.75, 4.07]], "Si": [[8.19, 2.36, 6.39], [9.36, 3.14, 3.99], [8.42, 6.96, 8.69], [4.84, 9.24, 5.62], [8.37, 1.19, 8.44], [5.07, 7.8, 1.49], [3.9, 1.56, 6.66], [1.32, 3.91, 5.7], [1.74, 3.25, 8.25], [0.02, 7.92, 1.49], [0.73, 6.56, 9.03], [6.11, 2.97, 5.28], [6.51, 5.68, 0.06], [2.83, 7.0, 6.86], [5.57, 7.39, 8.23], [10.53, 5.52, 3.54], [0.69, 1.41, 5.44], [10.65, 0.54, 8.94], [1.99, 4.87, 0.97], [4.44, 0.98, 1.5], [9.39, 5.23, 0.69], [7.65, 2.54, 10.35], [5.45, 6.01, 5.31], [7.05, 1.73, 2.38], [6.99, 10.09, 10.64], [4.2, 4.7, 7.34], [8.33, 10.53, 4.6], [9.94, 4.11, 8.37], [3.01, 0.06, 4.0], [9.0, 5.62, 6.07], [7.46, 8.39, 5.84], [0.41, 10.54, 2.7], [4.39, 3.65, 10.3], [4.62, 3.93, 2.9], [1.46, 8.19, 4.05], [2.85, 9.42, 7.96], [1.72, 2.87, 3.11], [7.56, 4.79, 3.04], [6.61, 4.19, 7.95], [3.41, 6.96, 10.24], [0.08, 2.45, 0.54], [7.56, 7.71, 2.03]]}}, "density": {"method": "It's an input.", "g_per_cm3": 2.58}, "pressure": {"method": "The static pressure at that density, in r²SCAN+rVV10 by our DFT code.", "known_error": "It was within 1.5 GPa of VASP's in 19 films. It depends on the quench, and isn't a prediction of a deposited film's stress.", "gpa": -8.0}, "thermal_conductivity": {"method": "Calculated by the harmonic theory of Allen and Feldman, in r²SCAN+rVV10 without spin, by our plane-wave PAW DFT code. That relaxed the cell's atoms again at its volume, to 0.003 eV/Å, and found its force constants by perturbation theory, at 500 eV and the k-point (¼, ¼, ¼). They were interpolated to 4×4×4 wavevectors. The long-ranged forces of the Born charges are left out in this cell, where the filled and empty levels at that k-point, which may be a defect's, lie within 0.5 eV, and the levels there are smeared by 0.05 eV. A mode's diffusivity sums its couplings to the others by the heat flux, and we gave that sum's delta function a Gaussian's standard deviation of 1.7 meV, which is four spacings of the lower half of the modes. The modes have Bose–Einstein statistics, and the structure is frozen at every temperature. Anharmonicity, the long free paths of sound waves, any electrons' heat and a film's interfaces are left out.", "known_error": "It failed its check, and can read far too low. For 17 films of silicon nitride, silicon and carbon at room temperature, it gave a median 0.7 of the measured value, and 0.4 to 1.0 for eight in ten. It told them apart no better than one constant does. Hydrogenated silicon came out at a third of the measured value, and a bulk diamond-like carbon at under a tenth. Three carbon films read 0.8 to 1.5 at room temperature, and 0.4 to 0.9 at 100 K.", "cautions": ["Some of these results are doubtful; see the notes after them."], "at_300_k_w_per_m_k": 1.21, "along_x_y_and_z_at_300_k_w_per_m_k": [1.1, 1.19, 1.33], "by_temperature_w_per_m_k": {"100 K": 0.485, "150 K": 0.775, "200 K": 0.978, "250 K": 1.11, "300 K": 1.21, "400 K": 1.32, "500 K": 1.38, "600 K": 1.41}, "notes_on_the_results": {"cautions": ["In this cell, halving or doubling the Gaussian changes the value at 100 K by 18%."]}}, "run_times": ["r²SCAN+rVV10 relaxation, perturbation theory and Allen–Feldman sums in our DFT code (100 atoms): 441 s on 16 vCPUs (AMD EPYC)."]}